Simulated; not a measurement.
{"series": "the step X–Y + H₂ → X–H + H–Y (X and Y are the bond's own atoms), at the bonds of one interface in a stack of amorphous HfO₂ on amorphous In₂O₃, at interface 1, amorphous In₂O₃ under amorphous HfO₂", "what_changes": "the bond", "about": "These values are gathered from the members' own records, and the series may have further members that aren't given here. A pair of members is compared in the methods that have both. The methods disagree on it if two put it in opposite orders, each by more than any stated margin, and it's otherwise too close to tell if one is within that margin. Signs are counted likewise. A percentage is null where the mean size is within the margin. Agreement between methods doesn't show that they're right.", "quantities": [{"quantity": "the barrier from the start, in eV", "methods_and_checks": ["Plane-wave PAW DFT, with waves that fade out about a cutoff of 510 eV and end at 561, the one k-point (¼, ¼, ¼) and 0.01 eV of Gaussian smearing. A learned potential proposed each route, and r²SCAN and HSE06 each relaxed its ends and its elastic band, unless a member's note says otherwise. The other hybrids are single points on HSE06's path, and the other functionals on r²SCAN's. Each member has its own lowest route, so the partner atoms can differ, as well as what the series changes. A route has a start and an end. Each is this route's own local minimum, with the reactants or the products side by side, and their lowest form can lie well under it. Against 10 measured activation energies of H₂'s reaction with dangling bonds and of the H's loss, with zero-point terms, HSE06 was 0.35 eV off on average (16% of their size). That missed our marks, but beat predicting no change between like cases. The others' mean misses were: HISS 0.36 eV (17%), r²SCAN 0.39 eV (18%). At the Si and Ge of a channel, its barriers counted from H₂ in the gas were on average 0.33 eV too low (21%), and its energies to free an H atom 0.48 eV too high (18%). Some of the measured barriers count from H₂ dissolved in the oxide, which could move that first error by 0.1 eV (6%) either way. Those are all in Si, SiGe, SiC or SiO₂, and no other material's, passivant's or step's energy was checked."], "members": [{"member": "one of the stack's own Hf–O bonds, at Hf141–O197, 2.0 Å into the amorphous HfO₂ from interface 1, amorphous In₂O₃ under amorphous HfO₂", "note": "In HSE06 and r²SCAN an atom over 5 Å away moves by over 0.4 Å between the ends, so the energies may include a change in the stack itself. The two paths differ in whether In24–O61, In6–O100 and In42–O81 change, so some of the functionals' spread may come from that.", "HSE06": 0.86, "HISS": 0.95, "r²SCAN": 0.83, "r²SCAN+rVV10": 0.82, "RPBE": 0.92}, {"member": "one of the stack's own Hf–O bonds, at Hf166–O197, 2.0 Å into the amorphous HfO₂ from interface 1, amorphous In₂O₃ under amorphous HfO₂", "note": "In HSE06 and r²SCAN the program warned that an end may lie above its minimum, which would make the barrier from it too low. In HSE06 the path passes a well of at least 0.58 eV, so it is more than one step, and only one of its tops was climbed. In HSE06 the path dips at least 0.58 eV under its end on that side of the top, so the barrier from that dip is higher. In r²SCAN the path dips at least 0.07 eV under its end on that side of the top, so the barrier from that dip is higher. In r²SCAN another route's end, with the products placed otherwise, lies 0.31 eV under this one's, so the barrier from there is that much higher. The two paths differ in whether O129–Hf131 and Hf169–O183 change, so some of the functionals' spread may come from that.", "HSE06": 1.15, "HISS": 1.09, "r²SCAN": 1.36, "r²SCAN+rVV10": 1.38, "RPBE": 1.61}], "agreement": {"margin": 0.05, "all methods": {"on_each_member's_sign": {"agree": 2, "disagree": 0}, "on_each_pair's_order": {"agree": 1, "disagree": 0}}, "HISS against HSE06": {"on_each_member's_sign": {"agree": 2, "disagree": 0}, "on_each_pair's_order": {"agree": 1, "disagree": 0}, "mean_difference": 0.015, "mean_absolute_difference_as_percent_of_the_mean_size": 7.5, "mean_absolute_difference_in_changes_between_members_as_percent_of_their_mean_size": 51.7}, "r²SCAN against HSE06": {"on_each_member's_sign": {"agree": 2, "disagree": 0}, "on_each_pair's_order": {"agree": 1, "disagree": 0}, "mean_difference": 0.09, "mean_absolute_difference_as_percent_of_the_mean_size": 11.9, "mean_absolute_difference_in_changes_between_members_as_percent_of_their_mean_size": 82.8}, "r²SCAN+rVV10 against HSE06": {"on_each_member's_sign": {"agree": 2, "disagree": 0}, "on_each_pair's_order": {"agree": 1, "disagree": 0}, "mean_difference": 0.095, "mean_absolute_difference_as_percent_of_the_mean_size": 13.4, "mean_absolute_difference_in_changes_between_members_as_percent_of_their_mean_size": 93.1}, "RPBE against HSE06": {"on_each_member's_sign": {"agree": 2, "disagree": 0}, "on_each_pair's_order": {"agree": 1, "disagree": 0}, "mean_difference": 0.26, "mean_absolute_difference_as_percent_of_the_mean_size": 25.9, "mean_absolute_difference_in_changes_between_members_as_percent_of_their_mean_size": 137.9}}}, {"quantity": "the reverse barrier, in eV", "methods_and_checks": ["Plane-wave PAW DFT, with waves that fade out about a cutoff of 510 eV and end at 561, the one k-point (¼, ¼, ¼) and 0.01 eV of Gaussian smearing. A learned potential proposed each route, and r²SCAN and HSE06 each relaxed its ends and its elastic band, unless a member's note says otherwise. The other hybrids are single points on HSE06's path, and the other functionals on r²SCAN's. Each member has its own lowest route, so the partner atoms can differ, as well as what the series changes. A route has a start and an end. Each is this route's own local minimum, with the reactants or the products side by side, and their lowest form can lie well under it. Against 10 measured activation energies of H₂'s reaction with dangling bonds and of the H's loss, with zero-point terms, HSE06 was 0.35 eV off on average (16% of their size). That missed our marks, but beat predicting no change between like cases. The others' mean misses were: HISS 0.36 eV (17%), r²SCAN 0.39 eV (18%). At the Si and Ge of a channel, its barriers counted from H₂ in the gas were on average 0.33 eV too low (21%), and its energies to free an H atom 0.48 eV too high (18%). Some of the measured barriers count from H₂ dissolved in the oxide, which could move that first error by 0.1 eV (6%) either way. Those are all in Si, SiGe, SiC or SiO₂, and no other material's, passivant's or step's energy was checked."], "members": [{"member": "one of the stack's own Hf–O bonds, at Hf141–O197, 2.0 Å into the amorphous HfO₂ from interface 1, amorphous In₂O₃ under amorphous HfO₂", "note": "In HSE06 and r²SCAN an atom over 5 Å away moves by over 0.4 Å between the ends, so the energies may include a change in the stack itself. The two paths differ in whether In24–O61, In6–O100 and In42–O81 change, so some of the functionals' spread may come from that.", "HSE06": 0.57, "HISS": 0.62, "r²SCAN": 0.51, "r²SCAN+rVV10": 0.51, "RPBE": 0.52}, {"member": "one of the stack's own Hf–O bonds, at Hf166–O197, 2.0 Å into the amorphous HfO₂ from interface 1, amorphous In₂O₃ under amorphous HfO₂", "note": "In HSE06 and r²SCAN the program warned that an end may lie above its minimum, which would make the barrier from it too low. In HSE06 the path passes a well of at least 0.58 eV, so it is more than one step, and only one of its tops was climbed. In HSE06 the path dips at least 0.58 eV under its end on that side of the top, so the barrier from that dip is higher. In r²SCAN the path dips at least 0.07 eV under its end on that side of the top, so the barrier from that dip is higher. In r²SCAN another route's end, with the products placed otherwise, lies 0.31 eV under this one's, so the barrier from there is that much higher. The two paths differ in whether O129–Hf131 and Hf169–O183 change, so some of the functionals' spread may come from that.", "HSE06": 0.46, "HISS": 0.43, "r²SCAN": 0.43, "r²SCAN+rVV10": 0.44, "RPBE": 0.58}], "agreement": {"margin": 0.05, "all methods": {"on_each_member's_sign": {"agree": 2, "disagree": 0}, "on_each_pair's_order": {"agree": 0, "disagree": 1}}, "HISS against HSE06": {"on_each_member's_sign": {"agree": 2, "disagree": 0}, "on_each_pair's_order": {"agree": 1, "disagree": 0}, "mean_difference": 0.01, "mean_absolute_difference_as_percent_of_the_mean_size": 7.8, "mean_absolute_difference_in_changes_between_members_as_percent_of_their_mean_size": 72.7}, "r²SCAN against HSE06": {"on_each_member's_sign": {"agree": 2, "disagree": 0}, "on_each_pair's_order": {"agree": 1, "disagree": 0}, "mean_difference": -0.045, "mean_absolute_difference_as_percent_of_the_mean_size": 8.7, "mean_absolute_difference_in_changes_between_members_as_percent_of_their_mean_size": 27.3}, "r²SCAN+rVV10 against HSE06": {"on_each_member's_sign": {"agree": 2, "disagree": 0}, "on_each_pair's_order": {"agree": 1, "disagree": 0}, "mean_difference": -0.04, "mean_absolute_difference_as_percent_of_the_mean_size": 7.8, "mean_absolute_difference_in_changes_between_members_as_percent_of_their_mean_size": 36.4}, "RPBE against HSE06": {"on_each_member's_sign": {"agree": 2, "disagree": 0}, "on_each_pair's_order": {"agree": 0, "disagree": 1}, "mean_difference": 0.035, "mean_absolute_difference_as_percent_of_the_mean_size": 16.5, "mean_absolute_difference_in_changes_between_members_as_percent_of_their_mean_size": 154.5}}}, {"quantity": "the reaction energy, in eV", "methods_and_checks": ["Plane-wave PAW DFT, with waves that fade out about a cutoff of 510 eV and end at 561, the one k-point (¼, ¼, ¼) and 0.01 eV of Gaussian smearing. A learned potential proposed each route, and r²SCAN and HSE06 each relaxed its ends and its elastic band, unless a member's note says otherwise. The other hybrids are single points on HSE06's path, and the other functionals on r²SCAN's. Each member has its own lowest route, so the partner atoms can differ, as well as what the series changes. A route has a start and an end. Each is this route's own local minimum, with the reactants or the products side by side, and their lowest form can lie well under it. Against 10 measured activation energies of H₂'s reaction with dangling bonds and of the H's loss, with zero-point terms, HSE06 was 0.35 eV off on average (16% of their size). That missed our marks, but beat predicting no change between like cases. The others' mean misses were: HISS 0.36 eV (17%), r²SCAN 0.39 eV (18%). At the Si and Ge of a channel, its barriers counted from H₂ in the gas were on average 0.33 eV too low (21%), and its energies to free an H atom 0.48 eV too high (18%). Some of the measured barriers count from H₂ dissolved in the oxide, which could move that first error by 0.1 eV (6%) either way. Those are all in Si, SiGe, SiC or SiO₂, and no other material's, passivant's or step's energy was checked."], "members": [{"member": "one of the stack's own Hf–O bonds, at Hf141–O197, 2.0 Å into the amorphous HfO₂ from interface 1, amorphous In₂O₃ under amorphous HfO₂", "note": "In HSE06 and r²SCAN an atom over 5 Å away moves by over 0.4 Å between the ends, so the energies may include a change in the stack itself. The two paths differ in whether In24–O61, In6–O100 and In42–O81 change, so some of the functionals' spread may come from that.", "HSE06": 0.29, "HISS": 0.34, "r²SCAN": 0.32, "r²SCAN+rVV10": 0.3, "RPBE": 0.41}, {"member": "one of the stack's own Hf–O bonds, at Hf166–O197, 2.0 Å into the amorphous HfO₂ from interface 1, amorphous In₂O₃ under amorphous HfO₂", "note": "In HSE06 and r²SCAN the program warned that an end may lie above its minimum, which would make the barrier from it too low. In HSE06 the path passes a well of at least 0.58 eV, so it is more than one step, and only one of its tops was climbed. In HSE06 the path dips at least 0.58 eV under its end on that side of the top, so the barrier from that dip is higher. In r²SCAN the path dips at least 0.07 eV under its end on that side of the top, so the barrier from that dip is higher. In r²SCAN another route's end, with the products placed otherwise, lies 0.31 eV under this one's, so the barrier from there is that much higher. The two paths differ in whether O129–Hf131 and Hf169–O183 change, so some of the functionals' spread may come from that.", "HSE06": 0.69, "HISS": 0.66, "r²SCAN": 0.93, "r²SCAN+rVV10": 0.94, "RPBE": 1.04}], "agreement": {"margin": 0.05, "all methods": {"on_each_member's_sign": {"agree": 2, "disagree": 0}, "on_each_pair's_order": {"agree": 1, "disagree": 0}}, "HISS against HSE06": {"on_each_member's_sign": {"agree": 2, "disagree": 0}, "on_each_pair's_order": {"agree": 1, "disagree": 0}, "mean_difference": 0.01, "mean_absolute_difference_as_percent_of_the_mean_size": 8.2, "mean_absolute_difference_in_changes_between_members_as_percent_of_their_mean_size": 20.0}, "r²SCAN against HSE06": {"on_each_member's_sign": {"agree": 2, "disagree": 0}, "on_each_pair's_order": {"agree": 1, "disagree": 0}, "mean_difference": 0.135, "mean_absolute_difference_as_percent_of_the_mean_size": 27.6, "mean_absolute_difference_in_changes_between_members_as_percent_of_their_mean_size": 52.5}, "r²SCAN+rVV10 against HSE06": {"on_each_member's_sign": {"agree": 2, "disagree": 0}, "on_each_pair's_order": {"agree": 1, "disagree": 0}, "mean_difference": 0.13, "mean_absolute_difference_as_percent_of_the_mean_size": 26.5, "mean_absolute_difference_in_changes_between_members_as_percent_of_their_mean_size": 60.0}, "RPBE against HSE06": {"on_each_member's_sign": {"agree": 2, "disagree": 0}, "on_each_pair's_order": {"agree": 1, "disagree": 0}, "mean_difference": 0.235, "mean_absolute_difference_as_percent_of_the_mean_size": 48.0, "mean_absolute_difference_in_changes_between_members_as_percent_of_their_mean_size": 57.5}}}, {"quantity": "the top's height over the separated reactants, with the site neutral, any molecule in the gas and any carrier at the band edge of amorphous In₂O₃, in eV", "methods_and_checks": ["Plane-wave PAW DFT, with waves that fade out about a cutoff of 510 eV and end at 561, the one k-point (¼, ¼, ¼) and 0.01 eV of Gaussian smearing. A learned potential proposed each route, and r²SCAN and HSE06 each relaxed its ends and its elastic band, unless a member's note says otherwise. The other hybrids are single points on HSE06's path, and the other functionals on r²SCAN's. Each member has its own lowest route, so the partner atoms can differ, as well as what the series changes. A route has a start and an end. Each is this route's own local minimum, with the reactants or the products side by side, and their lowest form can lie well under it. Against 10 measured activation energies of H₂'s reaction with dangling bonds and of the H's loss, with zero-point terms, HSE06 was 0.35 eV off on average (16% of their size). That missed our marks, but beat predicting no change between like cases. The others' mean misses were: HISS 0.36 eV (17%), r²SCAN 0.39 eV (18%). At the Si and Ge of a channel, its barriers counted from H₂ in the gas were on average 0.33 eV too low (21%), and its energies to free an H atom 0.48 eV too high (18%). Some of the measured barriers count from H₂ dissolved in the oxide, which could move that first error by 0.1 eV (6%) either way. Those are all in Si, SiGe, SiC or SiO₂, and no other material's, passivant's or step's energy was checked."], "members": [{"member": "one of the stack's own Hf–O bonds, at Hf141–O197, 2.0 Å into the amorphous HfO₂ from interface 1, amorphous In₂O₃ under amorphous HfO₂", "note": "In HSE06 and r²SCAN an atom over 5 Å away moves by over 0.4 Å between the ends, so the energies may include a change in the stack itself. The two paths differ in whether In24–O61, In6–O100 and In42–O81 change, so some of the functionals' spread may come from that.", "HSE06": 1.57, "HISS": 1.48, "r²SCAN": 1.56, "r²SCAN+rVV10": 1.43, "RPBE": 2.24}, {"member": "one of the stack's own Hf–O bonds, at Hf166–O197, 2.0 Å into the amorphous HfO₂ from interface 1, amorphous In₂O₃ under amorphous HfO₂", "note": "In HSE06 and r²SCAN the program warned that an end may lie above its minimum, which would make the barrier from it too low. In HSE06 the path passes a well of at least 0.58 eV, so it is more than one step, and only one of its tops was climbed. In HSE06 the path dips at least 0.58 eV under its end on that side of the top, so the barrier from that dip is higher. In r²SCAN the path dips at least 0.07 eV under its end on that side of the top, so the barrier from that dip is higher. In r²SCAN another route's end, with the products placed otherwise, lies 0.31 eV under this one's, so the barrier from there is that much higher. The two paths differ in whether O129–Hf131 and Hf169–O183 change, so some of the functionals' spread may come from that.", "HSE06": 1.74, "HISS": 1.6, "r²SCAN": 1.84, "r²SCAN+rVV10": 1.74, "RPBE": 2.58}], "agreement": {"margin": 0.05, "all methods": {"on_each_member's_sign": {"agree": 2, "disagree": 0}, "on_each_pair's_order": {"agree": 1, "disagree": 0}}, "HISS against HSE06": {"on_each_member's_sign": {"agree": 2, "disagree": 0}, "on_each_pair's_order": {"agree": 1, "disagree": 0}, "mean_difference": -0.115, "mean_absolute_difference_as_percent_of_the_mean_size": 6.9, "mean_absolute_difference_in_changes_between_members_as_percent_of_their_mean_size": 29.4}, "r²SCAN against HSE06": {"on_each_member's_sign": {"agree": 2, "disagree": 0}, "on_each_pair's_order": {"agree": 1, "disagree": 0}, "mean_difference": 0.045, "mean_absolute_difference_as_percent_of_the_mean_size": 3.3, "mean_absolute_difference_in_changes_between_members_as_percent_of_their_mean_size": 64.7}, "r²SCAN+rVV10 against HSE06": {"on_each_member's_sign": {"agree": 2, "disagree": 0}, "on_each_pair's_order": {"agree": 1, "disagree": 0}, "mean_difference": -0.07, "mean_absolute_difference_as_percent_of_the_mean_size": 4.2, "mean_absolute_difference_in_changes_between_members_as_percent_of_their_mean_size": 82.4}, "RPBE against HSE06": {"on_each_member's_sign": {"agree": 2, "disagree": 0}, "on_each_pair's_order": {"agree": 1, "disagree": 0}, "mean_difference": 0.755, "mean_absolute_difference_as_percent_of_the_mean_size": 45.6, "mean_absolute_difference_in_changes_between_members_as_percent_of_their_mean_size": 100.0}}}]}